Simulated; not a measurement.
{"formula": "MoTe2", "space_group": "R3m", "property": "electric field gradients and quadrupole couplings", "method": {"name": "r²SCAN+rVV10", "program": "dft", "known_error": "In our tests on 74 crystals, 83 quadrupole couplings of various elements lay typically 10% from the measured ones, and within 25% four times in five, though small ones can be far off."}, "notes": ["The gradients are for atoms at rest. Vzz is the tensor's principal value of largest size. A coupling is the size of eQVzz/h, for the isotope's tabulated quadrupole moment Q (Stone, IAEA, INDC(NDS)-0833, 2021). A site's number counts its element's sites in the structure's order.", "Spin–orbit coupling is left out, which can move the gradients at and beside Te. In our tests it moved some heavy elements' by next to nothing, and Bi's in Bi₂Se₃ by over half.", "The remaining notes are on the crystal's structure and ground state.", "Without spin–orbit coupling, a narrow gap in r²SCAN+rVV10 of a compound of Sb, Te, Hg or Tl can be too wide as well as too narrow."], "values": {"sites": {"Mo": {"Vzz_1e21_V_per_m2": -7.06, "asymmetry": 0.0, "Vzz_axis": "along c", "isotope": "95Mo", "quadrupole_coupling_size_MHz": 3.76, "highest_NQR_line_MHz": 1.13}, "Te1": {"Vzz_1e21_V_per_m2": -20.0, "asymmetry": 0.0}, "Te2": {"Vzz_1e21_V_per_m2": -19.2, "asymmetry": 0.0}}}, "structure": {"cell": {"a": 3.546, "c": 21.336}, "sites": [["Mo", "3a", 0, 0, 0], ["Te", "3a", 0, 0, 0.2494], ["Te", "3a", 0, 0, 0.4174]], "relaxed_in": "r²SCAN+rVV10", "starting_structure": "a calculated one from the Alexandria database"}, "ground_state": {"method": "r²SCAN+rVV10", "program": "dft", "energy_above_hull_meV_per_atom": 0, "magnetic_order": "none"}, "notes_on_the_results": {"notes": ["By Löwdin's projections, Mo's d orbitals hold 5.46 electrons, and dxy + dx²−y² − (dxz + dyz)/2 − dz² is −0.01, with z along the axis of Vzz. These counts move charge from anions to cations, so they compare only between sites with like neighbours, and to about 0.03 electron. A positive imbalance makes Vzz more positive, but uneven p orbitals, which aren't counted, often outweigh it."]}, "run_times": {"this_property": ["r²SCAN+rVV10 single point with electric field gradients (3 atoms, 578 k-points): 10 s on 4 vCPUs (AMD EPYC).", "r²SCAN+rVV10 single point (3 atoms, 578 k-points): 9 s on 4 vCPUs (AMD EPYC).", "Together these used 76 vCPU-seconds."]}}